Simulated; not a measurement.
{"formula": "HfPdAs", "space_group": "P-62m", "property": "electron–phonon coupling and superconductivity", "method": {"name": "Harmonic phonons and their coupling to the electrons by linear response in PBEsol, with spin–orbit coupling, and then the isotropic Eliashberg equations, with an assumed μ* of 0.13, the conventional value (arXiv:cond-mat/9604124), which we take at the phonons' root mean square energy", "program": "dft", "known_error": "In our tests on 11 heavy superconductors it gave 0.4 to 3.4 times the measured transition temperatures, and typically 0.8 times."}, "notes": ["The mesh of phonons stands for a supercell 12 Å wide. The electrons' smearing of 0.4 eV, with which the phonons were calculated, can hide a weak charge-density wave. For the sums over the Fermi surface, the phonons and their coupling were interpolated onto a much denser mesh.", "Our own script gets the gap at 0 K, which is Δ and not 2Δ, from the isotropic transition by Mitrović's fit, the coherence length from that gap, and the penetration depth from λ and the plasma energy, as means over directions for a crystal without defects.", "It's in PBEsol since we don't run r²SCAN's linear response with spin–orbit coupling."], "caution": "Some of these results are doubtful; see the notes after them.", "values": {"electron_phonon_coupling_lambda": 0.56, "lambda_by_the_element_that_moves": {"Hf": 0.27, "Pd": 0.19, "As": 0.11}, "three_lowest_branches_share_of_lambda_percent": 27, "most_strongly_coupled_share_of_the_zone_that_gives_half_of_lambda_percent": 41, "superconducting_temperature_K": 1.5, "superconducting_temperature_at_other_mu_star_K": {"0.10": 2.3, "0.16": 0.91}, "superconducting_temperature_anisotropic_K": 1.5, "superconducting_temperature_by_mcmillans_formula_K": 1.7, "superconducting_temperature_by_allen_and_dynes_formula_K": 1.7, "superconducting_gap_meV": 0.23, "gap_spread_percent": 48, "london_penetration_depth_nm": 91, "coherence_length_nm": 180, "sommerfeld_coefficient_with_phonon_enhancement_mJ_per_K2_per_mol_of_formula_units": 5.1, "states_of_both_spins_at_fermi_level_per_eV_per_atom": 0.46, "plasma_energy_eV": 2.7, "root_mean_square_fermi_speed_1e6_m_per_s": 0.32, "coupling_weighted_logarithmic_mean_phonon_energy_meV": 11, "coupling_weighted_root_mean_square_phonon_energy_meV": 14, "lambda_times_mean_square_phonon_energy_meV2": 100, "phonon_energy_below_which_half_of_lambda_lies_meV": 11, "highest_phonon_energy_meV": 31}, "structure": {"cell": {"a": 6.697, "c": 3.934}, "sites": [["Hf", "3f", 0.4027, 0, 0], ["Pd", "3g", 0.7342, 0, 0.5], ["As", "1a", 0, 0, 0], ["As", "2d", "1/3", "2/3", 0.5]], "relaxed_in": "r²SCAN", "starting_structure": "a calculated one from the Materials Cloud three-dimensional crystals database, as copied in the data set Massive Atomic Diversity"}, "ground_state": {"method": "r²SCAN", "program": "dft", "energy_above_hull_meV_per_atom": 111, "magnetic_order": "none"}, "notes_on_the_results": {"notes": ["The values aren't for the structure given, but for the one to which it relaxes again in PBEsol without spin–orbit coupling, where its volume is 2.2% smaller.", "The density of states is averaged over much less than 0.1 eV, and a mean over that range differs from it.", "The anisotropic transition temperature is from equations that let the gap vary over the Fermi surface, and follow the density of states away from the Fermi level. At a quarter of that temperature, the middle 90% of the states at the Fermi level have gaps of 0.19 to 0.30 meV, a spread of 48% of their mean.", "With an eighth of the points on the mesh for the Fermi surface, λ comes out within 1%, and the transition within 0.1 K. The full mesh's density of states is within 3% of the converged one. The phonons' own mesh wasn't refined. At q = (0, 0, 0.5) and q = (0.5, 0, 0.5) in the reciprocal axes of the cell that is given, where a distortion would double the primitive cell, the phonons are merely interpolated, so an instability there could be missed.", "The remaining notes are on the crystal's structure and ground state.", "Another structure of this formula, one built by analogy with a form of HfNiAs, in space group Pnma, lies 14 meV per atom below the crystal."]}, "run_times": {"this_property": ["PBEsol single point, 2 runs (9 atoms): 15 s (96 k-points) and 40 s (832 k-points) on 4 vCPUs (Intel Xeon).", "PBEsol relaxation (9 atoms, 360 k-points, 6 steps): 51 s on 4 vCPUs (Intel Xeon).", "PBEsol+SOC DFPT electron–phonon coupling with its ground state, Boltzmann resistivity and Eliashberg equations (9 atoms, 324 k-points, 12-point q-mesh, 6,144-point fine k- and q-mesh): 54 min on 60 vCPUs (Intel Xeon).", "Together these used 54 vCPU-hours."]}}